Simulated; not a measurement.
{"formula": "KAl3(SO4)2(OH)6", "space_group": "R-3m", "property": "a first look at the mean thermal expansion and, from orthorhombic up, each axis's", "method": {"name": "quasi-harmonic phonons in a learned potential, starting from the crystal as relaxed in r²SCAN", "program": "the learned potential PET-MAD", "settings": {"potential": "PET-MAD"}, "run_in": "PET-MAD", "by_quantity": ["bulk modulus: PET-MAD, Reuss's bound at 300 K, on a structure that the potential relaxed and DFT didn't", "Grüneisen parameter: PET-MAD, quasi-harmonic to first order, on a structure that the potential relaxed and DFT didn't, at 300 K", "heat capacity: PET-MAD, quasi-harmonic to first order, at constant pressure, on a structure that the potential relaxed and DFT didn't, at 300 K", "linear thermal expansion: PET-MAD, quasi-harmonic to first order, on a structure that the potential relaxed and DFT didn't, at 300 K; a mean over directions"], "in_general": "The potential, not DFT, relaxes the crystal, whose phonons are calculated with it pulled and pushed. Grüneisen's relation gives the expansion, at the volume of 0 K. A potential's phonons can change erratically with strain. Which axis expands most is often wrong. The potential gives the forces and stresses. Our own scripts relax the crystal and take its compliance and force constants by finite differences, phonopy interpolates those, and the scripts sum over the modes.", "caveats": ["This first-order formula was chosen here over the full quasi-harmonic one because it matched measured expansions better, and this crystal may have been among those compared."]}, "caution": "Some of these results are doubtful; see the notes after them.", "structure": {"cell": {"a": 6.993, "c": 17.244}, "sites": [["K", "3a", 0, 0, 0], ["Al", "9d", 0.5, 0, 0.5], ["H", "18h", 0.1372, 0.8628, 0.5537], ["S", "6c", 0, 0, 0.3035], ["O", "6c", 0, 0, 0.388], ["O", "18h", 0.1153, 0.8847, 0.726], ["O", "18h", 0.1261, 0.8739, 0.1403]], "relaxed_in": "r²SCAN", "starting_structure": "a measured one from the Crystallography Open Database"}, "values": {"mean_linear_thermal_expansion_at_300_K_by_a_learned_potential_in_10⁻⁶/K": 14.2, "mean_linear_thermal_expansion_from_300_to_1000_K_by_a_learned_potential_in_10⁻⁶/K": null, "mean_Grüneisen_parameter_at_300_K_by_a_learned_potential": 0.89, "thermal_pressure_coefficient_at_300_K_by_a_learned_potential_in_MPa/K": 2.22, "Reuss_bulk_modulus_at_300_K_by_a_learned_potential_in_GPa": "49.1 (and 56.8 at 0 K without vibrations)", "heat_capacity_at_constant_pressure_at_300_K_by_a_learned_potential_in_J/(K·mol_of_atoms)": 14.3, "thermal_expansion_along_a_at_300_K_by_a_learned_potential_in_10⁻⁶/K": 4.8, "thermal_expansion_along_b_at_300_K_by_a_learned_potential_in_10⁻⁶/K": 4.8, "thermal_expansion_along_c_at_300_K_by_a_learned_potential_in_10⁻⁶/K": 33.0}, "notes_on_the_results": {"notes": ["Thermal expansion, quasi-harmonic to first order, in the learned potential PET-MAD, which learned r²SCAN. The potential itself relaxed the crystal, to 9.35 Å³ per atom, and every value here is for that structure, which DFT didn't relax. The phonons are on a dense mesh, with the crystal pulled and pushed a little. The axes are those of its cell in R-3m, with a = 6.99 and c = 17.24 Å. The values along them are very unsure: the length of our pulls alone can part two equivalent directions by 10 × 10⁻⁶/K, as it did when hcp Zr was treated as orthorhombic. It leaves out electrons, spins, defects, melting and other changes of phase, and any anharmonicity beyond the modes' shift with strain.", "At 300 K the mean linear coefficient is 14.2 × 10⁻⁶/K: 4.8 across c and 33.0 along c. The mean coefficient is 6.5 at 100 K, 11.3 at 200 K, 15.9 at 400 K and 17.0 at 500 K. By 700 K its length along an axis has changed by over 1.7%, beyond which this first-order theory isn't trusted. At face value, and if the crystal stays solid, it gives an average of 17.4 from 300 to 1000 K, which isn't counted as a result. The modes and the stiffness are kept as at 0 K, so a real crystal's coefficient usually rises further when hot.", "At 300 K the coefficient is the mean Grüneisen parameter, 0.89, times the heat capacity, 2.49 J/(K cm³), over three times the bulk modulus, 52.2 GPa by Reuss's bound, all at the volume that zero-point motion gives at 0 K. The first two multiply to the thermal pressure coefficient, by which the pressure rises at fixed volume: 2.22 MPa/K.", "The lowest third of the modes, at 212 cm⁻¹ on average and with 66% of their kinetic energy on O, have a Grüneisen parameter of 1.13, and add 9.6 × 10⁻⁶/K to the mean coefficient. For the middle third (520 cm⁻¹, 62% on O) those are 0.63 and 3.6, and for the highest (1580 cm⁻¹, 52% on H) 0.61 and 1.0.", "If the cell were held, the thermal pressure would grow by 1.82 across c and 2.43 along c, in MPa/K. The compliances that turn that into strain, at the volume of 0 K, are S₁₁ + S₁₂ = 4.79, S₁₃ = −1.60 and S₃₃ = 16.0 per TPa.", "Zero-point motion changes the static crystal's volume by +1.25%, and warming to 300 K by a further +0.74%. That takes the bulk modulus from the static crystal's 56.8 GPa to 49.1. The heat capacity at 300 K is 14.2 J/(K·mol of atoms) at constant volume, and 14.3 at constant pressure."], "on_the_method": {"caveats": ["The phonons are on a dense mesh, with the crystal pulled and pushed a little. The axes are those of its cell in R-3m, with a = 6.99 and c = 17.24 Å. The values along them are very unsure: the length of our pulls alone can part two equivalent directions by 10 × 10⁻⁶/K, as it did when hcp Zr was treated as orthorhombic. It leaves out electrons, spins, defects, melting and other changes of phase, and any anharmonicity beyond the modes' shift with strain."]}}, "run_times": {"this_calculation": ["The learned potential PET-MAD, relaxation (26 atoms): 16 s on 4 vCPUs (AMD EPYC).", "The learned potential PET-MAD, relaxation, and quasi-harmonic phonons in supercells (26-atom unit cell): 10 min on 4 vCPUs (AMD EPYC).", "Together these used 42 vCPU-minutes."]}}